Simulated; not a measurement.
{"formula": "Sc2Rh2O7", "space_group": "Fd-3m", "property": "optical response and colour of a metal", "method": {"name": "r²SCAN", "program": "dft", "known_error": "In our tests on 21 metals, its reflectance near 633 nm missed the measured one by 4 percentage points in the median, but by 19 to 28 in copper, TiN and AuAl₂, and in an earlier test by 38 in VN."}, "notes": ["The spectrum is that of independent particles, without local fields or spin–orbit coupling. The free electrons' damping isn't calculated, but taken as 0.1 eV. The transitions between bands are smeared by 0.1 eV, and their lifetimes, which would smooth peaks and dips, are left out.", "A reflectance is a flat surface's at normal incidence, and the colour is that of its mirror reflection in daylight. They and ε are means over polarisations. The film is free-standing and has that mean ε, and the sunlight is AM1.5G. The sphere is far smaller than the wavelength, and a value for a range is a mean over photon energy.", "These are the figures of the magnetic order that is given, and can change much with that order. The plasma energy and colour can be far off if the moments are false.", "The lowest plasmon is taken as the first energy at which ε₁ rises through zero with an ε₂ under 2, or under 5 if that zero is sharp. The strongest peak of energy loss can lie far higher. Over 8 eV ε₁ often grazes zero, so the plasmon can be many eV wide, and another zero could have counted. Its energy hasn't been tested against measurement.", "The remaining notes are on the crystal's structure and ground state.", "Without a U, r²SCAN can turn an insulating oxide or halide with moments into a metal.", "r²SCAN can give a metal moments that are too large, or that the real one lacks, and can choose the wrong order."], "caution": "The crystal's structure or ground state is in some doubt; see the notes after the results.", "values": {"unscreened_plasma_energy_of_free_electrons_eV": 1.51, "lowest_plasmon_eV": 11.35, "interband_onset_eV": null, "reflectance_percent": {"450 nm": 25, "550 nm": 21, "633 nm": 18, "650 nm": 18}, "permittivity_at_633_nm": {"ε1": 6.3, "ε2": 0.45}, "interband_ε2": {"0.5 eV": 17, "0.75 eV": 6.3, "1 eV": 2.8, "1.25 eV": 1.9, "1.5 eV": 0.42, "2 eV": 0.45, "3 eV": 1.9, "5 eV": 8.0}, "colour_CIELAB": {"L*": 53, "a*": -1, "b*": -6, "C*": 6}, "sunlight_absorbed_by_an_opaque_piece_percent": 77, "daylight_through_a_10_nm_film_percent": 83, "absorption_of_a_small_sphere_in_water_um2_per_um3": {"400 to 700 nm": 1.8, "700 to 1350 nm": 6.6}, "mean_interband_ε2_from_800_to_2500_nm": 4.6}, "structure": {"origin_choice": 2, "cell": {"a": 9.801}, "sites": [["Sc", "16c", 0, 0, 0], ["Rh", "16d", 0.5, 0.5, 0.5], ["O", "8a", 0.125, 0.125, 0.125], ["O", "48f", 0.4065, 0.125, 0.125]], "relaxed_in": "r²SCAN", "starting_structure": "a calculated one from the Alexandria database"}, "ground_state": {"method": "r²SCAN", "program": "dft", "energy_above_hull_meV_per_atom": 71, "magnetic_order": "ferromagnetic"}, "notes_on_the_results": {"notes": ["The mean ε₁ first rises through zero at 1.05 eV, but with an ε₂ of 2.5 that is too damped to count as a plasmon. With such a loss a zero counts only if its width is under a fifth of its energy, and this one's width is 0.31 eV. The lowest zero that is sharp, or has little loss, is the plasmon at 11.35 eV.", "Up to 8 eV, the mean ε₂ of the transitions between bands has local peaks of 9.1 at 3.8 eV and 8.2 at 5.9 eV. It is already over 1 at 0.3 eV, the lowest energy that is looked at, so no onset is given. But it falls under 1 higher up. Counting only energies below 5 eV, it stays there longest from 1.43 eV, and that stretch ends at 2.35 eV. A clear window, in which it stays under 1 just above the plasmon, is looked for only where the plasmon lies under 5 eV.", "Between 0.5 and 5 eV, a small sphere of it in water absorbs with its most prominent peak at 0.96 eV, where its cross-section for each volume is 20 μm² per μm³ and ε is −1.2 + 3.7i. By 5 eV that cross-section has risen further, to 32. The sphere's plasmon needs ε₁ near −3.5 and a small ε₂.", "The remaining notes are on the crystal's structure and ground state.", "The Rh ions lie on a symmetry axis and, by a rough count from the net moment, may have their d level partly filled, and no run started from a Jahn–Teller distortion that alternates from ion to ion. So r²SCAN could have missed a gap that needs such a distortion, or an order of the orbitals or charges.", "The ground state leaves out spin–orbit coupling, which is strong on Rh, and can change or remove the moments, and with them the order and any gap."]}, "run_times": {"this_property": ["r²SCAN single point with independent-particle optics (22 atoms, 8×8×8 k-mesh, 218 bands, k·p interpolation between the k-points, spin-polarised): 53 s on 16 vCPUs (AMD EPYC)."]}}